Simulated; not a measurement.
{"formula": "C30H22Fe2N4O4", "space_group": "P-1", "property": "electric field gradients and quadrupole couplings", "method": {"name": "r²SCAN+rVV10", "program": "dft", "known_error": "In our tests on 74 crystals, 83 quadrupole couplings of various elements lay typically 10% from the measured ones, and within 25% four times in five, though small ones can be far off."}, "notes": ["The gradients are for atoms at rest. Vzz is the tensor's principal value of largest size. A coupling is the size of eQVzz/h, for the isotope's tabulated quadrupole moment Q (Stone, IAEA, INDC(NDS)-0833, 2021). A site's number counts its element's sites in the structure's order.", "Our tests had no ²H, and no ¹⁴N in a molecule. Where water or a CH₃, NH₃ or NH₄ group turns, a measured coupling is an average, and can be far smaller.", "The remaining notes are on the crystal's structure and ground state.", "In a crystal of molecules, the gap in r²SCAN+rVV10 was typically 35 to 45% narrower than by G₀W₀ in our tests."], "structure": {"cell": {"a": 7.731, "b": 9.117, "c": 10.146, "alpha": 112.35, "beta": 91.75, "gamma": 112.69}, "sites": [["N", "2i", 0.0163, 0.4637, 0.2244], ["N", "2i", 0.2104, 0.4905, 0.5205], ["H", "2i", 0.0473, 0.0834, 0.8411], ["H", "2i", 0.0642, 0.1251, 0.4397], ["H", "2i", 0.1681, 0.8288, 0.3039], ["H", "2i", 0.2256, 0.0761, 0.0399], ["H", "2i", 0.2921, 0.039, 0.5757], ["H", "2i", 0.3272, 0.6534, 0.9831], ["H", "2i", 0.3159, 0.005, 0.7991], ["H", "2i", 0.3558, 0.3812, 0.0169], ["H", "2i", 0.4092, 0.0717, 0.2411], ["H", "2i", 0.4059, 0.6624, 0.2452], ["H", "2i", 0.4441, 0.3902, 0.2712], ["Fe", "2i", 0.231, 0.337, 0.7367], ["C", "2i", 0.0313, 0.3314, 0.2024], ["C", "2i", 0.0374, 0.7407, 0.2225], ["C", "2i", 0.0539, 0.4457, 0.8261], ["C", "2i", 0.0773, 0.2145, 0.8538], ["C", "2i", 0.1987, 0.2136, 0.5167], ["C", "2i", 0.227, 0.5162, 0.9299], ["C", "2i", 0.2402, 0.3723, 0.9471], ["C", "2i", 0.2362, 0.6352, 0.537], ["C", "2i", 0.2867, 0.4002, 0.567], ["C", "2i", 0.3189, 0.1695, 0.589], ["C", "2i", 0.346, 0.0433, 0.0225], ["C", "2i", 0.3968, 0.003, 0.887], ["C", "2i", 0.4493, 0.0405, 0.1356], ["C", "2i", 0.4599, 0.4719, 0.6715], ["C", "2i", 0.4791, 0.328, 0.6841], ["O", "2i", 0.0607, 0.212, 0.1969], ["O", "2i", 0.2432, 0.7676, 0.5406]], "relaxed_in": "r²SCAN+rVV10", "starting_structure": "a measured one from the Crystallography Open Database"}, "values": {"sites": {"N1": {"Vzz_1e21_V_per_m2": 6.29, "asymmetry": 0.1, "Vzz_axis": "at 13° to its shortest bond (to C)", "isotope": "14N", "quadrupole_coupling_size_MHz": 3.11, "highest_NQR_line_MHz": 2.41}, "N2": {"Vzz_1e21_V_per_m2": 6.26, "asymmetry": 0.06, "Vzz_axis": "at 17° to its shortest bond (to C)", "isotope": "14N", "quadrupole_coupling_size_MHz": 3.09, "highest_NQR_line_MHz": 2.37}, "H1": {"Vzz_1e21_V_per_m2": 2.92, "asymmetry": 0.06, "isotope": "2H", "quadrupole_coupling_size_MHz": 0.202, "highest_NQR_line_MHz": 0.154}, "H2": {"Vzz_1e21_V_per_m2": 2.96, "asymmetry": 0.05, "isotope": "2H", "quadrupole_coupling_size_MHz": 0.205, "highest_NQR_line_MHz": 0.156}, "H3": {"Vzz_1e21_V_per_m2": 2.98, "asymmetry": 0.06, "isotope": "2H", "quadrupole_coupling_size_MHz": 0.206, "highest_NQR_line_MHz": 0.157}, "H4": {"Vzz_1e21_V_per_m2": 2.85, "asymmetry": 0.06, "isotope": "2H", "quadrupole_coupling_size_MHz": 0.197, "highest_NQR_line_MHz": 0.15}, "H5": {"Vzz_1e21_V_per_m2": 2.93, "asymmetry": 0.06, "isotope": "2H", "quadrupole_coupling_size_MHz": 0.202, "highest_NQR_line_MHz": 0.155}, "H6": {"Vzz_1e21_V_per_m2": 2.91, "asymmetry": 0.07, "isotope": "2H", "quadrupole_coupling_size_MHz": 0.201, "highest_NQR_line_MHz": 0.154}, "H7": {"Vzz_1e21_V_per_m2": 2.88, "asymmetry": 0.06, "isotope": "2H", "quadrupole_coupling_size_MHz": 0.199, "highest_NQR_line_MHz": 0.152}, "H8": {"Vzz_1e21_V_per_m2": 2.94, "asymmetry": 0.05, "isotope": "2H", "quadrupole_coupling_size_MHz": 0.203, "highest_NQR_line_MHz": 0.155}, "H9": {"Vzz_1e21_V_per_m2": 2.86, "asymmetry": 0.05, "isotope": "2H", "quadrupole_coupling_size_MHz": 0.198, "highest_NQR_line_MHz": 0.151}, "H10": {"Vzz_1e21_V_per_m2": 2.96, "asymmetry": 0.06, "isotope": "2H", "quadrupole_coupling_size_MHz": 0.205, "highest_NQR_line_MHz": 0.157}, "H11": {"Vzz_1e21_V_per_m2": 2.94, "asymmetry": 0.07, "isotope": "2H", "quadrupole_coupling_size_MHz": 0.203, "highest_NQR_line_MHz": 0.156}, "Fe": {"Vzz_1e21_V_per_m2": 11.6, "asymmetry": 0.08}, "C1": {"Vzz_1e21_V_per_m2": -3.01, "asymmetry": 0.44}, "C2": {"Vzz_1e21_V_per_m2": 1.62, "asymmetry": 0.5}, "C3": {"Vzz_1e21_V_per_m2": 2.53, "asymmetry": 0.77}, "C4": {"Vzz_1e21_V_per_m2": 1.88, "asymmetry": 0.41}, "C5": {"Vzz_1e21_V_per_m2": 1.74, "asymmetry": 0.47}, "C6": {"Vzz_1e21_V_per_m2": 1.54, "asymmetry": 0.62}, "C7": {"Vzz_1e21_V_per_m2": 1.74, "asymmetry": 0.36}, "C8": {"Vzz_1e21_V_per_m2": -3.17, "asymmetry": 0.56}, "C9": {"Vzz_1e21_V_per_m2": 2.52, "asymmetry": 0.75}, "C10": {"Vzz_1e21_V_per_m2": 2.0, "asymmetry": 0.42}, "C11": {"Vzz_1e21_V_per_m2": 3.15, "asymmetry": 0.04}, "C12": {"Vzz_1e21_V_per_m2": 3.12, "asymmetry": 0.07}, "C13": {"Vzz_1e21_V_per_m2": 3.0, "asymmetry": 0.19}, "C14": {"Vzz_1e21_V_per_m2": 1.46, "asymmetry": 0.62}, "C15": {"Vzz_1e21_V_per_m2": 1.79, "asymmetry": 0.34}, "O1": {"Vzz_1e21_V_per_m2": 8.21, "asymmetry": 0.24, "isotope": "17O", "quadrupole_coupling_size_MHz": 5.08, "highest_NQR_line_MHz": 1.51}, "O2": {"Vzz_1e21_V_per_m2": 7.72, "asymmetry": 0.4, "isotope": "17O", "quadrupole_coupling_size_MHz": 4.78, "highest_NQR_line_MHz": 1.39}}}, "ground_state": {"method": "r²SCAN+rVV10", "program": "dft", "energy_above_hull_meV_per_atom": 278, "magnetic_order": "none"}, "notes_on_the_results": {"notes": ["By Löwdin's projections, N1's p orbital along the axis of Vzz holds 1.18 electrons, and the two across it 1.44 each on average; N2's p orbital along the axis of Vzz holds 1.17 electrons, and the two across it 1.44 each on average. These counts move charge from anions to cations, so they compare only between sites with like neighbours, and to about 0.03 electron. In our tests such counts followed large changes of a gradient, but not always those of about 10%."]}, "run_times": {"this_property": ["r²SCAN+rVV10 single point with electric field gradients (62 atoms, 80 k-points): 29 s on 16 vCPUs (AMD EPYC).", "r²SCAN+rVV10 single point (62 atoms, 80 k-points): 76 s on 16 vCPUs (Intel Xeon).", "Together these used 28 vCPU-minutes."]}}